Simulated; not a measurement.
{"formula": "FeSb4", "space_group": "C222_1", "property": "refractive index and optical absorption", "method": {"name": "r²SCAN by independent particles, moved to HSE06's gap, without excitons, local fields, phonons or spin–orbit coupling", "program": "dft", "known_error": "In our tests on 54 crystals with direct gaps over 1.2 eV, it missed the refractive index measured below the gap by 3% on average, while Abbe numbers were about a quarter too high, and absorption near the edge was often only half the measured."}, "notes": ["If p, d or f levels of Sb form a band edge, spin–orbit coupling mixes them, which can brighten a weak or forbidden transition, though not one that parity forbids.", "The onsets share the error of HSE06's gap. In our tests on eight compounds of Cr, Fe, Co or Ni without moments, HSE06's gap was always wider than the measured one, by 0.5 to 2.3 eV, about as much as it lay above plain r²SCAN's.", "Coordinates of k are in the reciprocal axes of the conventional cell.", "The remaining notes are on the crystal's structure and ground state.", "r²SCAN puts the magnetic metals Cr, Fe and Co too low in energy beside many of their compounds, so one that has been made can seem unstable, most of all where that element is among its competing phases."], "caution": "Some of these results are doubtful; see the notes after them.", "structure": {"cell": {"a": 6.025, "b": 12.193, "c": 6.576}, "sites": [["Fe", "4b", 0, 0.1854, 0.25], ["Sb", "8c", 0.185, 0.1955, 0.6098], ["Sb", "8c", 0.2313, 0.4714, 0.7095]], "relaxed_in": "r²SCAN", "starting_structure": "a guess, made by putting other elements into another crystal's structure, and relaxing or resizing it with learned potentials"}, "values": {"refractive_index_at_long_wavelengths": 5.25, "electronic_permittivity": 27.6, "refractive_index_at_589_nm": 5.23, "refractive_index_at_589_nm_by_polarisation": {"along a": 5.31, "along b": 5.12, "along c": 5.3}, "birefringence_at_long_wavelengths": 0.098, "birefringence_at_589_nm": 0.186, "abbe_number": null, "onset_of_direct_absorption_at_1_per_μm_eV": 0.97, "onset_above_band_gap_eV": 0.13, "onset_of_direct_absorption_at_10_per_μm_eV": 1.16, "direct_absorption_at_589_nm_per_μm": 55, "efficiency_of_an_ideal_solar_cell_0.5_μm_thick_by_direct_absorption_percent": 25.5}, "ground_state": {"method": "r²SCAN", "program": "dft", "energy_above_hull_meV_per_atom": 116, "magnetic_order": "none"}, "notes_on_the_results": {"notes": ["Every transition is moved up by 0.38 eV, which makes the least direct gap 0.96 eV, as in HSE06. The band gap in HSE06 is 0.84 eV, and without phonons nothing is absorbed between the two.", "The transition across r²SCAN's least direct gap, at a point near k = (0, 0.92, 0.34), is weak: its Kane energy 2|p|²/m is 0.47 eV, as a mean over polarisations (1.1 along a, 0.29 along b and 0.02 along c). The first transition at that point whose mean Kane energy is 1 eV or more lies 0.86 eV higher.", "The polarisations' onsets lie close together: their spread, from where one reaches 1 per μm to where all do, is 0.04 eV.", "Up to 8 eV, the mean ε₂, smoothed by 0.1 eV, has a peak of 34 at 3.2 eV.", "Light of 589 nm lies above the direct gap, so the index there is the real part of a complex one, which we haven't tested and which can change fast with the wavelength. The mean index doesn't rise from 656 nm to 486, where it is 5.42 and 4.97, so it has no Abbe number.", "Sunlight (AM1.5G) offers 52.4 mA/cm² above the band gap of 0.84 eV, of which a film 500 nm thick on a mirror, with no reflection at its front, absorbs 49.7 by direct transitions. With only the radiative loss of a perfect absorber with that gap, a film's efficiency would be 25.5%.", "Spin–orbit coupling, which is left out, narrows the least direct gap by 0.07 eV, and may move the onsets by as much.", "If this gap lies between the filled and the empty d levels of Fe, HSE06 may overstate it, since in pyrite it sets such levels over 1 eV farther apart than GW does (Zhang and Jiang, 2021, Front. Chem. 9, 747972). The onsets would then be too high, and the index too low.", "The remaining notes are on the crystal's structure and ground state.", "In r²SCAN, a gap as narrow as this crystal's is often half the real one, or less."]}, "run_times": {"this_property": ["HSE06 single point with band energies (10 atoms, 90 k-points, bands at 14 k-points): 55 s on 16 vCPUs (AMD EPYC).", "r²SCAN single point with independent-particle optics (10 atoms, 144 k-points, 36-point k-mesh for the optics, 131 bands, k·p interpolation between the k-points): 65 s on 4 vCPUs (AMD EPYC).", "r²SCAN single point with independent-particle optics (10 atoms, 144 k-points, 1 k-point for the optics, 26 empty bands): 44 s on 4 vCPUs (AMD EPYC).", "Together these used 22 vCPU-minutes."]}}